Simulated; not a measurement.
{"material": "amorphous SiO₂/largely crystalline HfO₂ with an oxide layer of 50% Rb and 50% Ta", "family": "dipole layers between amorphous silica and largely crystalline hafnia", "design": {"dopant": "Rb", "codopant": "Ta", "share": 50}, "added_cations_1e14_per_cm2": {"Rb": 3.63, "Ta": 3.63}, "method": "Learned potentials made this structure. NEP89 quenched the two films, and PET-MAD relaxed them, and then, with every mass set to 25 u, melted the middle of the stack at 5000 K, held it at 3200 K for 4.5 ps, cooled it to 1400 K in 9 ps and then to 100 K, and relaxed it. r²SCAN at 500 eV (PAW, Γ point, dipole correction) then relaxed it for up to 12 steps, towards 0.12 eV/Å. Atoms tagged 0 stayed where the potentials put them, and those tagged 2 moved as one body. The undoped stacks' and crystalline oxides' values were calculated beforehand in the DFT code, with the same PAW files. A threshold shift is the vacuum step of a blank, which is the same stack with a layer of HfO₂, less this stack's.", "check_against_measurements": "This method missed its check: for six elements, differences between mean shifts were 0.32 V off, where 0.25 was allowed and predicting no change gives 0.44. That supports a large change's direction, and not its size. The other quantities are unchecked. No measured shift was compared for Rb.", "limits": "There is no silicon channel, gate metal or fixed charge, and the layer was put at the interface by hand. The potentials have no explicit long-range electrostatics. PET-MAD's energies favour large dipoles more than r²SCAN's do, so it probably exaggerates differences between layers. The slab's free faces can set its gap. The melt's height is fixed by an assumed volume for each oxide, which the added thickness mostly repeats.", "note": "This is one small glass. Its step scatters from glass to glass by 0.6 to 1.2 V, depending on the layer, so only the mean of many is a prediction. A state's shares are as the DFT code divides it among the atoms, and another division would give other shares.", "zero_of_the_shifts": "The blank only adds HfO₂ to HfO₂, which should shift nothing, yet its vacuum step lies 0.26 ± 0.05 V from that of the stack with no layer, for an unknown cause. So the zero of these shifts is unsure by about that much, and those from the blank were mostly more negative than the measured ones.", "threshold_shift_of_all_cells_V": {"mean": -1.18, "standard_error": 0.084, "cells": 128, "mean_from_the_stack_with_no_layer": -0.916}, "r2SCAN": {"vacuum_step_hafnia_less_silica_eV": -0.164, "slab_gap_eV": 4.15, "highest_filled_state_shares": {"O": 0.96, "Si": 0.0, "Hf": 0.04, "Ta": 0.0, "Rb": 0.0}, "lowest_empty_state_shares": {"O": 0.71, "Si": 0.24, "Hf": 0.01, "Ta": 0.02, "Rb": 0.03}, "threshold_shift_V": -1.78, "largest_force_left_eV_per_angstrom": 0.106, "dopants": {"Rb": {"effective_coordination_number": 5.51, "oxygen_bond_angstrom": 2.847, "share_of_its_oxygens_on_Si": 0.21, "share_of_its_oxygens_on_Hf": 0.63}, "Ta": {"effective_coordination_number": 4.52, "oxygen_bond_angstrom": 1.901, "share_of_its_oxygens_on_Si": 0.12, "share_of_its_oxygens_on_Hf": 0.62}}, "Si_O_Si_bridges": 47, "oxygens_on_one_Si": 2, "O_O_bonds": 0}, "structure_from_the_learned_potentials": {"cell_angstrom": [10.5, 10.5, 30.0], "elements": "O O O O O Si Si O Si Si Si Si O O O O O O Si O O O Si O Si Si O Si Si O O O O O O Si O O O O Si O O O O Si Si Si O O O Si Si Si O O O O O O O Si O O O Si O O Si Si O O Hf Hf O Hf Hf O Hf O O O O O Hf O O O O Hf O O Hf Hf Hf Hf Hf O Hf O O Hf Hf O O O O O O O O Hf O O Hf O Hf O O O O O Hf O O Hf O O O O O Hf O O O O Hf O Hf O O O Hf O O Ta Rb Ta Ta O Rb O O O Ta O O O Rb Rb O O O O", "tags": "11100010101011010011110001001100010111001110101101010011110111000111000021212112221112111112212111112221211122222222222121111112212221112112122211111111111111111111", "positions_angstrom": [[7.458, 0.498, 10.151], [1.324, 7.879, 9.931], [7.555, 0.511, 16.6], [3.056, 2.138, 5.463], [9.836, 2.84, 7.756], [6.588, 8.017, 8.712], [9.683, 6.912, 12.399], [6.633, 6.939, 7.508], [2.839, 8.234, 9.511], [5.746, 5.693, 7.02], [6.018, 3.474, 11.434], [9.728, 3.36, 6.201], [9.549, 9.481, 10.466], [0.314, 3.248, 15.598], [7.892, 8.933, 8.558], [3.649, 1.432, 13.533], [4.562, 0.267, 6.63], [6.863, 2.815, 7.696], [6.714, 6.575, 11.6], [2.422, 2.278, 11.498], [7.187, 2.464, 11.906], [6.651, 7.357, 10.196], [1.737, 2.535, 6.296], [1.404, 1.349, 7.373], [3.181, 6.99, 6.876], [0.76, 6.362, 10.081], [0.522, 5.616, 8.705], [4.098, 9.515, 7.497], [9.84, 9.851, 12.004], [3.914, 9.226, 13.224], [2.936, 9.624, 8.648], [5.341, 8.984, 8.386], [10.031, 4.957, 6.326], [0.705, 0.227, 12.046], [1.696, 6.51, 6.475], [0.89, 1.753, 11.451], [3.748, 8.184, 10.841], [2.89, 6.789, 13.013], [3.284, 7.019, 8.51], [5.412, 4.876, 8.382], [4.698, 0.157, 13.493], [0.436, 1.755, 9.9], [6.588, 4.979, 11.368], [1.871, 3.975, 7.065], [4.746, 3.502, 12.425], [6.883, 3.196, 6.101], [1.847, 5.55, 12.675], [3.304, 2.841, 12.753], [3.531, 8.483, 6.374], [0.324, 5.998, 13.189], [0.426, 2.668, 5.341], [4.002, 7.832, 12.394], [5.512, 3.273, 8.496], [0.095, 1.511, 8.328], [9.846, 6.528, 10.836], [8.056, 6.746, 12.554], [1.748, 5.486, 11.047], [10.033, 8.452, 12.798], [6.562, 4.777, 5.971], [5.818, 0.287, 12.297], [10.488, 2.629, 12.494], [8.58, 10.118, 9.347], [9.449, 0.382, 8.23], [4.343, 6.039, 6.296], [8.344, 2.953, 5.493], [7.234, 0.85, 11.728], [5.486, 2.881, 10.036], [5.473, 7.12, 12.514], [0.892, 5.282, 7.166], [4.426, 1.811, 6.254], [4.299, 2.592, 7.677], [5.72, 2.302, 5.406], [7.395, 1.8, 24.229], [0.068, 7.672, 20.278], [2.142, 0.656, 24.649], [0.285, 3.506, 20.483], [3.894, 1.807, 24.229], [5.75, 9.674, 21.1], [8.811, 7.175, 17.299], [2.139, 5.91, 24.657], [0.392, 3.06, 22.65], [9.142, 8.35, 24.598], [5.599, 4.47, 21.041], [8.196, 2.918, 14.506], [4.641, 0.077, 19.638], [5.647, 0.656, 24.652], [4.719, 8.393, 16.578], [3.956, 3.544, 18.506], [0.878, 9.366, 19.739], [7.374, 8.746, 20.286], [9.191, 9.399, 21.089], [0.389, 5.585, 22.842], [3.89, 7.06, 24.226], [0.256, 4.789, 17.078], [9.142, 9.718, 23.12], [7.528, 2.16, 20.617], [7.302, 5.437, 20.217], [8.921, 8.865, 18.574], [9.836, 0.079, 19.485], [9.16, 4.507, 21.044], [9.14, 5.908, 24.659], [0.391, 1.803, 24.229], [5.643, 9.721, 23.124], [7.742, 0.427, 19.689], [5.642, 5.912, 24.656], [1.772, 6.832, 20.812], [5.89, 7.073, 20.29], [3.108, 1.314, 20.006], [7.394, 0.335, 22.831], [5.641, 3.098, 24.604], [9.143, 3.095, 24.612], [2.141, 9.724, 23.12], [2.139, 8.351, 24.592], [0.391, 8.311, 22.639], [7.392, 7.057, 24.228], [0.391, 0.338, 22.834], [9.142, 4.467, 23.137], [7.401, 3.058, 22.65], [5.638, 8.352, 24.598], [2.18, 4.042, 21.0], [3.893, 8.312, 22.64], [7.513, 3.595, 19.331], [3.959, 3.078, 20.443], [2.025, 5.463, 16.559], [10.235, 0.507, 17.55], [5.379, 7.174, 18.09], [4.931, 0.586, 17.692], [7.397, 8.307, 22.642], [3.891, 5.584, 22.843], [0.487, 3.505, 18.538], [3.895, 0.338, 22.836], [5.642, 4.472, 23.134], [2.144, 3.097, 24.604], [8.571, 7.01, 20.531], [9.735, 1.819, 20.533], [5.566, 1.782, 20.523], [0.39, 7.059, 24.226], [9.133, 5.525, 16.231], [3.681, 7.184, 20.625], [9.141, 0.651, 24.65], [7.223, 6.244, 18.277], [7.394, 5.584, 22.842], [2.139, 4.47, 23.133], [3.894, 3.06, 22.647], [6.2, 9.057, 18.562], [3.709, 4.673, 17.015], [2.323, 1.411, 17.011], [5.95, 9.846, 16.656], [9.175, 10.029, 16.371], [5.397, 0.047, 14.915], [6.603, 2.917, 16.924], [10.382, 6.44, 18.459], [7.52, 8.55, 16.275], [8.535, 0.228, 12.508], [9.841, 2.334, 14.327], [9.876, 0.496, 14.856], [5.184, 5.743, 16.619], [3.813, 6.213, 18.84], [2.17, 8.09, 15.622], [6.749, 5.254, 14.582], [2.411, 4.143, 13.274], [3.634, 8.827, 19.647], [3.934, 3.451, 15.735], [10.061, 8.379, 16.134]]}, "structure_after_r2SCAN": {"cell_angstrom": [10.5, 10.5, 30.0], "elements": "O O O O O Si Si O Si Si Si Si O O O O O O Si O O O Si O Si Si O Si Si O O O O O O Si O O O O Si O O O O Si Si Si O O O Si Si Si O O O O O O O Si O O O Si O O Si Si O O Hf Hf O Hf Hf O Hf O O O O O Hf O O O O Hf O O Hf Hf Hf Hf Hf O Hf O O Hf Hf O O O O O O O O Hf O O Hf O Hf O O O O O Hf O O Hf O O O O O Hf O O O O Hf O Hf O O O Hf O O Ta Rb Ta Ta O Rb O O O Ta O O O Rb Rb O O O O", "tags": "11100010101011010011110001001100010111001110101101010011110111000111000021212112221112111112212111112221211122222222222121111112212221112112122211111111111111111111", "positions_angstrom": [[7.436, 0.503, 10.151], [1.295, 7.888, 9.887], [7.528, 0.582, 16.633], [3.056, 2.138, 5.463], [9.836, 2.84, 7.756], [6.588, 8.017, 8.712], [9.65, 6.94, 12.386], [6.633, 6.939, 7.508], [2.82, 8.235, 9.51], [5.746, 5.693, 7.02], [5.992, 3.489, 11.445], [9.728, 3.36, 6.201], [9.537, 9.508, 10.472], [0.289, 3.34, 15.637], [7.892, 8.933, 8.558], [3.64, 1.459, 13.552], [4.562, 0.267, 6.63], [6.863, 2.815, 7.696], [6.669, 6.589, 11.605], [2.393, 2.301, 11.524], [7.164, 2.478, 11.904], [6.622, 7.364, 10.194], [1.737, 2.535, 6.296], [1.404, 1.349, 7.373], [3.181, 6.99, 6.876], [0.734, 6.376, 10.083], [0.522, 5.616, 8.705], [4.098, 9.515, 7.497], [9.815, 9.883, 12.014], [3.893, 9.258, 13.231], [2.936, 9.624, 8.648], [5.341, 8.984, 8.386], [10.031, 4.957, 6.326], [0.676, 0.261, 12.056], [1.696, 6.51, 6.475], [0.856, 1.792, 11.47], [3.703, 8.206, 10.848], [2.833, 6.836, 13.018], [3.284, 7.019, 8.51], [5.412, 4.876, 8.382], [4.688, 0.182, 13.524], [0.427, 1.776, 9.899], [6.561, 4.995, 11.368], [1.871, 3.975, 7.065], [4.708, 3.524, 12.41], [6.883, 3.196, 6.101], [1.809, 5.581, 12.683], [3.275, 2.867, 12.78], [3.531, 8.483, 6.374], [0.276, 6.01, 13.175], [0.426, 2.668, 5.341], [3.958, 7.864, 12.407], [5.512, 3.273, 8.496], [0.095, 1.511, 8.328], [9.817, 6.559, 10.821], [8.02, 6.793, 12.531], [1.726, 5.516, 11.051], [10.013, 8.475, 12.788], [6.562, 4.777, 5.971], [5.794, 0.306, 12.308], [10.455, 2.673, 12.498], [8.567, 10.129, 9.352], [9.449, 0.382, 8.23], [4.343, 6.039, 6.296], [8.344, 2.953, 5.493], [7.205, 0.864, 11.733], [5.479, 2.893, 10.034], [5.423, 7.135, 12.505], [0.892, 5.282, 7.166], [4.426, 1.811, 6.254], [4.299, 2.592, 7.677], [5.72, 2.302, 5.406], [7.368, 1.815, 24.298], [0.065, 7.724, 20.422], [2.115, 0.672, 24.718], [0.263, 3.562, 20.554], [3.868, 1.822, 24.298], [5.73, 9.705, 21.164], [8.839, 7.26, 17.403], [2.112, 5.925, 24.726], [0.365, 3.075, 22.719], [9.115, 8.365, 24.667], [5.58, 4.488, 21.104], [8.193, 3.062, 14.505], [4.634, 0.099, 19.692], [5.62, 0.672, 24.721], [4.768, 8.391, 16.594], [3.904, 3.552, 18.581], [0.868, 9.414, 19.87], [7.357, 8.788, 20.36], [9.175, 9.432, 21.164], [0.363, 5.601, 22.911], [3.863, 7.075, 24.296], [0.253, 4.87, 17.161], [9.116, 9.733, 23.189], [7.511, 2.213, 20.683], [7.29, 5.476, 20.277], [8.911, 8.939, 18.654], [9.82, 0.125, 19.569], [9.125, 4.535, 21.108], [9.113, 5.923, 24.728], [0.364, 1.818, 24.299], [5.617, 9.736, 23.193], [7.736, 0.472, 19.771], [5.615, 5.928, 24.725], [1.773, 6.87, 20.911], [5.876, 7.1, 20.361], [3.1, 1.318, 20.075], [7.368, 0.35, 22.9], [5.615, 3.114, 24.673], [9.116, 3.11, 24.681], [2.114, 9.739, 23.189], [2.112, 8.366, 24.661], [0.364, 8.327, 22.708], [7.366, 7.072, 24.298], [0.364, 0.354, 22.903], [9.115, 4.482, 23.206], [7.375, 3.073, 22.72], [5.611, 8.368, 24.667], [2.162, 4.06, 21.067], [3.866, 8.327, 22.709], [7.485, 3.639, 19.374], [3.939, 3.089, 20.522], [2.011, 5.559, 16.642], [10.2, 0.596, 17.634], [5.358, 7.214, 18.169], [4.893, 0.6, 17.728], [7.37, 8.322, 22.711], [3.864, 5.6, 22.912], [0.482, 3.57, 18.607], [3.869, 0.353, 22.905], [5.615, 4.488, 23.203], [2.117, 3.113, 24.673], [8.562, 7.047, 20.587], [9.724, 1.875, 20.587], [5.56, 1.81, 20.559], [0.363, 7.074, 24.295], [9.158, 5.635, 16.294], [3.677, 7.197, 20.713], [9.114, 0.667, 24.719], [7.224, 6.328, 18.341], [7.367, 5.599, 22.912], [2.112, 4.486, 23.202], [3.867, 3.075, 22.716], [6.202, 9.104, 18.611], [3.674, 4.72, 17.116], [2.294, 1.498, 17.155], [5.951, 9.882, 16.708], [9.164, 10.112, 16.437], [5.386, 0.063, 14.941], [6.563, 2.989, 16.95], [10.386, 6.494, 18.546], [7.554, 8.627, 16.328], [8.499, 0.236, 12.512], [9.825, 2.434, 14.363], [9.832, 0.6, 14.904], [5.18, 5.744, 16.725], [3.807, 6.22, 18.921], [2.192, 8.181, 15.686], [6.832, 5.468, 14.72], [2.384, 4.181, 13.282], [3.676, 8.812, 19.675], [3.837, 3.514, 15.807], [10.083, 8.48, 16.22]]}, "run_times": ["melt and quench of 2 cells with the learned potential PET-MAD, 64 runs (164 atoms): 2,657 to 6,683 s each on 4 vCPUs (AMD EPYC, Intel Xeon).", "r²SCAN relaxation, 128 runs (164 atoms): 102 to 1,099 s each on 16 vCPUs (AMD EPYC, Intel Xeon).", "HSE06 single point, 4 runs (164 atoms): 450 to 1,037 s each on 16 vCPUs (AMD EPYC, Intel Xeon)."]}